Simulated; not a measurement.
{"formula": "V7Ge", "space_group": "Pm-3", "property": "relaxed structure and formation energy", "method": {"name": "r²SCAN", "program": "dft", "known_error": "On alloys and other crystals with few anions or none in our tests, it missed measured formation enthalpies by 0.05 eV per atom and volumes by 1.5% on average. Its competing phases and elements may have used one too. Put on one zero, their energies agreed within 0.13 meV per atom in nine of ten, but about one magnetic run in fifty ended in another state."}, "notes": ["A learned potential took the relaxation's first steps, and DFT finished it. No distortion of lower symmetry was looked for, except any that an order of spins or orbitals brings, so the crystal may be unstable against one.", "The hull is built from a list of measured and predicted phases of these elements, in the same method. Most of those were relaxed by a learned potential and then loosely by DFT, which in a few left the potential's cell as it was.", "In our tests the cohesive energies of 22 transition metals missed by 0.4 eV per atom on average, and a compound carries its elements' errors in proportion.", "The states at the Fermi level are averaged over about 0.1 eV.", "A label such as V1 counts that element's sites, in the structure's order.", "The formation energy is relative to bcc V and diamond Ge."], "values": {"formation_energy_eV_per_atom": -0.205, "energy_above_hull_meV_per_atom": 0, "cohesive_energy_eV_per_atom": 4.78, "band_gap_eV": 0.0, "states_at_fermi_level_per_eV_per_atom": 0.88, "unenhanced_sommerfeld_coefficient_mJ_per_K2_per_mol_of_atoms": 2.06, "density_g_per_cm3": 6.69, "volume_Å3_per_atom": 13.31, "magnetic_order": "none", "dimensions_of_bonding": 3, "is_polar": false, "nearest_neighbours_Å": {"V–V": 2.31, "V–Ge": 2.66}, "neighbours": {"V1": "12 V at 2.64 Å [icosahedron]", "V2": "12 V at 2.31 to 2.90 Å and 2 Ge at 2.66 Å", "Ge": "12 V at 2.66 Å [icosahedron]"}, "lowest_mixture_of_other_formulas": [{"formula": "V3Ge", "space_group": "Pm-3n", "share_of_atoms": 0.5, "formation_energy_eV_per_atom": -0.384, "structure_is_from": "the Materials Project"}, {"formula": "V", "share_of_atoms": 0.5}], "energy_above_that_mixture_meV_per_atom": -13}, "structure": {"cell": {"a": 4.74}, "sites": [["V", "1a", 0, 0, 0], ["V", "6f", 0.2441, 0, 0.5], ["Ge", "1b", 0.5, 0.5, 0.5]], "relaxed_in": "r²SCAN", "before_relaxation": {"source": "a calculated one, made by putting other elements into a structure from the Materials Project or the Crystallography Open Database and relaxing it with the learned potential PET-OMat", "space_group": "Pm-3", "cell": {"a": 4.764}, "sites": [["V", "1a", 0, 0, 0], ["V", "6f", 0.2435, 0, 0.5], ["Ge", "1b", 0.5, 0.5, 0.5]]}}, "notes_on_the_results": {"notes": ["Another structure of this formula, one from Alexandria in space group I4/mmm, lies 55 meV per atom above the crystal.", "The relaxed crystal is itself among the listed phases, one built by analogy with a form of V₆CrGe.", "No lower state came from starting with parallel or opposed spins."]}, "run_times": {"relaxation_and_ground_state": ["The learned potential PET-OMat, first guess at the structure, which DFT may not use (8 atoms): 7 s on 4 vCPUs (AMD EPYC).", "r²SCAN single point, 10 runs: from 7 s (8 atoms, 432 k-points, light settings) to 31 s (8 atoms, 432 k-points, spin-polarised, light settings) on 4 vCPUs (AMD EPYC), summing to 2.3 min.", "r²SCAN single point, 4 runs (16 atoms, spin-polarised, light settings): from 8 s (6×6×6 k-mesh) to 15 s (216 k-points) on 16 vCPUs (AMD EPYC), summing to 50 s.", "r²SCAN relaxation (8 atoms, 432 k-points, 5 steps): 13 s on 4 vCPUs (AMD EPYC).", "r²SCAN single point with band energies (8 atoms, 432 k-points, bands at 121 k-points): 10 s on 4 vCPUs (AMD EPYC).", "Together these used 25 vCPU-minutes."]}}